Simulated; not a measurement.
{"formula": "KZnAlF6", "space_group": "Pnma", "property": "refractive index and optical absorption", "method": {"name": "r²SCAN by independent particles, moved to HSE06's gap, without excitons, local fields, phonons or spin–orbit coupling", "program": "dft", "known_error": "In our tests on 54 crystals with direct gaps over 1.2 eV, it missed the refractive index measured below the gap by 3% on average, while Abbe numbers were about a quarter too high, and absorption near the edge was often only half the measured."}, "notes": ["The onsets rest on HSE06's gap, which is too narrow in such halides, and leave out excitons, which lower a real edge and so take back part of that error. In our tests on five, that gap lay from 1.5 eV under the measured edge of absorption to 0.3 above it.", "The remaining notes are on the crystal's structure and ground state.", "The gap of a halide in r²SCAN is typically 25 to 35% too narrow, by our tests."], "values": {"refractive_index_at_long_wavelengths": 1.41, "electronic_permittivity": 1.97, "refractive_index_at_589_nm": 1.41, "birefringence_at_long_wavelengths": 0.002, "birefringence_at_589_nm": 0.002, "abbe_number": 120, "onset_of_direct_absorption_at_1_per_μm_eV": 8.76, "onset_above_band_gap_eV": 1.11, "onset_of_direct_absorption_at_10_per_μm_eV": 9.41, "direct_absorption_at_589_nm_per_μm": 0, "efficiency_of_an_ideal_solar_cell_0.5_μm_thick_by_direct_absorption_percent": 0.0}, "structure": {"cell": {"a": 6.815, "b": 7.013, "c": 9.671}, "sites": [["K", "4c", 0.0106, 0.25, 0.3814], ["Zn", "4c", 0.1921, 0.25, 0.7299], ["Al", "4a", 0, 0, 0], ["F", "4c", 0.0646, 0.25, 0.0181], ["F", "4c", 0.425, 0.25, 0.844], ["F", "8d", 0.1103, 0.5036, 0.8315], ["F", "8d", 0.2337, 0.5591, 0.075]], "relaxed_in": "r²SCAN", "starting_structure": "a calculated one from the Open Quantum Materials Database"}, "ground_state": {"method": "r²SCAN", "program": "dft", "energy_above_hull_meV_per_atom": 0, "magnetic_order": "none"}, "notes_on_the_results": {"notes": ["Every transition is moved up by 1.75 eV, which makes the least direct gap 7.64 eV, as in HSE06. That is also its band gap.", "The transition across r²SCAN's least direct gap, at Γ, is weak: its Kane energy 2|p|²/m is 0.01 eV, as a mean over polarisations (0.00 along a, 0.00 along b and 0.04 along c). That is summed over the 2 transitions within about 0.03 eV of the lowest. The first transition at that point whose mean Kane energy is 1 eV or more lies 1.46 eV higher.", "Direct absorption that is under 1 per μm, but can still matter in a thick piece, begins at the least direct gap of 7.64 eV.", "Some polarisation reaches 1 per μm at 8.58 eV, and at 8.86 eV all of them do, a spread of 0.27 eV. By axis, it is first reached at 8.58 eV along a, 8.86 eV along b and 8.79 eV along c.", "Up to 15 eV, the mean ε₂, smoothed by 0.1 eV, has a peak of 0.76 at 10.5 eV.", "The remaining notes are on the crystal's structure and ground state.", "The crystal's relaxation began in space group P2_1/c with 36 atoms in the primitive cell, and ended within 0.03 Å of the higher symmetry of space group Pnma."]}, "run_times": {"this_property": ["HSE06 single point with band energies (36 atoms, 18 k-points, bands at 6 k-points): 21 s on 16 vCPUs (AMD EPYC).", "r²SCAN single point with independent-particle optics (36 atoms, 36 k-points, 18-point k-mesh for the optics, 241 bands, k·p interpolation between the k-points): 54 s on 4 vCPUs (AMD EPYC).", "r²SCAN single point with independent-particle optics (36 atoms, 36 k-points, 1 k-point for the optics, 71 empty bands): 22 s on 4 vCPUs (AMD EPYC).", "Together these used 11 vCPU-minutes."]}}